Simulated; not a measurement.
{"formula": "ScPtZn", "space_group": "Cmcm", "property": "surface energy and work function", "of": {"face": "(0 1 0)", "termination": "half a plane of Zn, with Pt at 0.92 Å beneath it as cut"}, "method": {"name": "r²SCAN on a slab", "program": "dft", "known_error": "In our r²SCAN tests, work functions were 0.2 eV too low on average and up to 0.7 (37 faces of 16 crystals), and five elements' mean surface energies within 21% of measurement; compounds' are untested."}, "notes": ["The surface stress is rough: in our test on one face of a metal, it went from 0.8 to 1.9 N/m with the mesh and the thickness.", "The cut leaves half of one plane on each side, and a face that ends in a whole plane can have very different values.", "The cut breaks 27.1 Sc–Zn (2.99 to 3.16 Å), 18.0 Pt–Zn (2.65 Å) and 9.0 Sc–Pt (2.86 Å) bonds per nm², for the two new faces together.", "The slab is bare and stoichiometric. A learned potential (PET-OMat) chose its cut and starting positions, from which r²SCAN relaxed it. A reconstruction may have been missed, and no other thickness was tried.", "The values leave out spin–orbit coupling."], "caution": "The crystal's structure or ground state is in some doubt; see the notes after the results.", "values": {"surface_energy_J_per_m2": 1.51, "work_function_eV": 4.16, "tensile_surface_stress_averaged_over_directions_N_per_m": 1.0, "outer_atoms_move_out_from_slab_middle_A": {"Zn": -0.05}}, "structure": {"cell": {"a": 4.232, "b": 9.251, "c": 5.241}, "sites": [["Sc", "4c", 0, 0.29, 0.25], ["Pt", "4c", 0, 0.599, 0.25], ["Zn", "4a", 0, 0, 0]], "relaxed_in": "r²SCAN", "starting_structure": "a calculated one from the Materials Project", "slab": {"atoms": 36, "thickness_A": 13.9, "surface_cell": {"a": 5.24, "b": 8.46, "gamma": 90.0}}}, "ground_state": {"method": "r²SCAN", "program": "dft", "energy_above_hull_meV_per_atom": 0, "magnetic_order": "none"}, "notes_on_the_results": {"notes": ["Another cut of this face gives 1.44 J/m², as the mean of its two sides.", "The remaining notes are on the crystal's structure and ground state.", "Learned potentials relaxed some other structures of this formula and put them higher, and DFT didn't calculate them, so one may still be lower."]}, "run_times": {"this_property": ["The learned potential PET-OMat, first guess at the structure, which DFT may not use (6 atoms): 9 s on 4 vCPUs (AMD EPYC).", "The learned potential PET-OMat, screening and relaxations of candidate slabs, 3 runs (at most 112 atoms): from 43 s (1 face) to 3.5 min (13 faces) on 16 vCPUs (AMD EPYC), summing to 5.1 min.", "r²SCAN relaxation in a fixed cell, 5 runs (cell with vacuum): from 19 s (18 atoms, 63 k-points, 4 steps) to 63 s (36 atoms, 36 k-points, 5 steps) on 16 vCPUs (AMD EPYC), summing to 3.4 min.", "r²SCAN single point, 10 runs: from 11 s (6 atoms, 2,079 k-points) to 43 s (18 atoms, 169 k-points, cell with vacuum) on 16 vCPUs (AMD EPYC), summing to 4.3 min.", "Together these used 3.4 vCPU-hours.", "These runs were for 5 cuts of its faces together."]}}